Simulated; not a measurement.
{"formula": "Bi2Se3", "space_group": "R-3m", "property": "the elastic constants, and the bulk, shear and Young's moduli", "method": {"name": "small strains, starting from the crystal as relaxed in optB86b-vdW", "program": "VASP 6.6.1", "run_in": "optB86b-vdW", "as_run": ["VASP strained the relaxed crystal, in optB86b-vdW."], "by_quantity": ["bulk modulus: optB86b-vdW, Hill's mean"], "in_general": "The cell is strained slightly along each independent direction, its atoms are relaxed, and the elastic constants are read from the stresses, in the ground state's own method and magnetic order. The moduli are Hill's means for a dense polycrystal at 0 K. They say how a perfect crystal gives at first, and nothing of when it yields or breaks. Our DFT code, VASP or ABINIT gives the forces and stresses, and our own scripts fit the constants to them. Outside our DFT code they also relax the atoms, and they correct VASP's stress for its cutoff."}, "notes": ["VASP strained the relaxed crystal, in optB86b-vdW."], "structure": {"cell": {"a": 4.164, "c": 28.916}, "sites": [["Bi", "6c", 0, 0, 0.4003], ["Se", "3a", 0, 0, 0], ["Se", "6c", 0, 0, 0.2118]], "relaxed_in": "optB86b-vdW", "starting_structure": "a measured one from the Crystallography Open Database"}, "values": {"bulk_modulus_in_GPa": 35, "shear_modulus_in_GPa": 21, "Young's_modulus_in_GPa": 53}, "notes_on_the_results": {"notes": ["Elastic constants in GPa (atoms relaxed under strains of about 1%, x along a and y in the plane of a and b): C₁₁ = 82.3, C₁₂ = 23.2, C₁₃ = 21.7, C₃₃ = 37.8, C₄₄ = 23.0, C₁₄ = −11.9.", "A polycrystal, by Hill's mean: bulk modulus 34.8 GPa, shear modulus 21.4 GPa, Young's modulus 53.2 GPa, Poisson's ratio 0.25."]}, "run_times": {"this_calculation": ["The learned potential PET-OMat, finite-difference Hessian to precondition DFT's relaxation, 5 runs (5 atoms): 7 to 13 s each on 4 vCPUs (Intel Xeon), summing to 46 s.", "VASP, optB86b-vdW relaxation in a fixed cell for the elastic constants, 5 runs (5 atoms, 16×16×16 k-mesh): from 5.8 min (2 steps) to 45 min (3 steps) on 16 vCPUs, summing to 2.7 h.", "VASP, optB86b-vdW single point for the elastic constants (5 atoms, 16×16×16 k-mesh): 3.4 min on 16 vCPUs (AMD EPYC).", "Together these used 44 vCPU-hours."]}}